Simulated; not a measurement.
{"formula": "Cs2BaOsO6", "space_group": "Fm-3m", "property": "band gap", "method": {"name": "HSE06, without phonons or spin–orbit coupling, but for the values that name the coupling", "program": "dft", "known_error": "In our tests on 13 compounds of Ru, Rh or Os without moments, to which it gave under 2.3 eV, HSE06's gap was always wider than the measured one, by 0.35 eV on average."}, "notes": ["The change that spin–orbit coupling makes to the gap is from HSE06 made self-consistent with it."], "structure": {"cell": {"a": 9.008}, "sites": [["Cs", "8c", 0.25, 0.25, 0.25], ["Ba", "4a", 0, 0, 0], ["Os", "4b", 0.5, 0.5, 0.5], ["O", "24e", 0.2943, 0, 0]], "relaxed_in": "r²SCAN", "starting_structure": "a guess, made by putting other elements into another crystal's structure, and relaxing or resizing it with learned potentials"}, "values": {"band_gap_eV": 2.28, "gap_type": "indirect, but nearly direct", "valence_top_at": "Γ", "conduction_bottom_at": "X", "least_direct_gap_eV": 2.3, "least_direct_gap_at": "X", "band_gap_with_spin_orbit_eV": 2.23, "least_direct_gap_with_spin_orbit_eV": 2.25}, "ground_state": {"method": "r²SCAN", "program": "dft", "energy_above_hull_meV_per_atom": 0, "band_gap_eV": 1.42, "band_gap_with_spin_orbit_eV": 1.37, "magnetic_order": "none"}, "run_times": {"this_property": ["HSE06 single point with band energies, 2 runs (10 atoms): 10 s (3×3×3 k-mesh, bands at 1 k-point) and 25 s (5×5×5 k-mesh, bands at 3 k-points) on 16 vCPUs (Intel Xeon).", "HSE06+SOC single point with band energies (10 atoms, 3×3×3 k-mesh, bands at 1 k-point): 46 s on 16 vCPUs (Intel Xeon).", "Together these used 22 vCPU-minutes."]}}